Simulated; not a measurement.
{"material": "amorphous Be₀.₉Ga₀.₁O₁.₀₅ on GaN", "family": "amorphous insulators on GaN and silicon carbide", "design": {"channel": "GaN", "host": "Be", "guest": "Ga", "share": 0.1, "nitrogen": 0}, "what": "one periodic stack of amorphous Be₀.₉Ga₀.₁O₁.₀₅ and GaN(0001), with two interfaces", "formula": "Be68Ga128H18N120O89", "method": "Quenched from the melt with the learned potential PET-MAD, and partly relaxed in r²SCAN with the channel's inner planes held. The barriers use this stack's line-up, HSE06 edges for the channel, and dielectric-dependent PBE0 edges for the vibrating glass. The channel is two mirrored halves, whose backs are capped with hydrogen and face each other across a gap.", "check_against_measurements": {"summary": "Barriers for holes were compared with 18 photoemission values from three groups, mostly of simple oxides on GaN. A change of insulator within one group's values was 0.63 eV off, against 1.03 eV for predicting no change, but among the metal oxides alone it was hardly better than predicting no change. Barriers for electrons failed the same check (1.6 eV off, no better than no change), and oxynitrides, the interface's own dipole and the other properties are unchecked.", "properties": {"barrier for holes": {"bar": "missed, with an error in a change of 0.63 eV, where 0.5 was allowed and predicting no change gives 1.03", "least_change_taken_as_resolved": "0.65 eV"}}, "failed": {"barrier for electrons": "an error in a change of 1.63 eV, against a bar of 0.50 and 1.60 for predicting no change"}}, "known_limit": "Against 12 measured cases on GaN and SiC, ten of this method's conduction edges were within about 0.8 eV, as often high as low. MgO's was about 3 eV too low, and that of an oxide of Al and Ti 1.5 eV too high. So a change in the barrier for electrons between insulators was no better than predicting none.", "caveats": ["By our own rule, a cell is partly crystallised if its cations' strongest Bragg peak is over half a perfect crystal's. Glassy ones have 0.15 to 0.4 of it, and some lie between.", "The hybrid's gaps of these glasses can miss those of real films by about 2 eV either way. Silica's is 9.9 eV against a measured 8.9 (Afanas'ev and Stesmans, 2000), and MgO's barriers on GaN are 2.3 eV for holes and 0.1 for electrons, against a measured 1.2 and 2.8 (Supardan and colleagues, 2019)."], "quench_ps": 14.4, "partly_crystallised": false, "strongest_bragg_peak_of_the_cations": 0.152, "barriers_ev": {"electrons": 2.434, "holes": 1.858}, "r2scan_gap_at_one_k_point_ev": 2.384, "largest_force_left_ev_angstrom": 0.044, "structure_from_learned_potential": {"lattice_angstrom": [[9.567, 5.524, 0.0], [-9.567, 5.524, 0.0], [0.0, 0.0, 46.139]], "sites_fractional": [["Ga", 0.9856, 0.4909, 0.6083], ["Ga", 0.1652, 0.8385, 0.6102], ["Ga", 0.9944, 0.9995, 0.6072], ["Ga", 0.1574, 0.3339, 0.6082], ["Ga", 0.3249, 0.6611, 0.6068], ["Ga", 0.3339, 0.1745, 0.6078], ["Ga", 0.5004, 0.504, 0.6064], ["Ga", 0.6627, 0.8314, 0.6071], ["Ga", 0.4942, 0.9933, 0.6093], ["Ga", 0.6583, 0.3356, 0.6087], ["Ga", 0.828, 0.6661, 0.6056], ["Ga", 0.8271, 0.1637, 0.6069], ["N", 0.1566, 0.6651, 0.5962], ["N", 0.3315, 0.0023, 0.5956], ["N", 0.1616, 0.1676, 0.5952], ["N", 0.3281, 0.4962, 0.594], ["N", 0.4943, 0.8287, 0.5939], ["N", 0.4976, 0.3365, 0.5923], ["N", 0.6648, 0.6697, 0.5921], ["N", 0.8278, 0.998, 0.5931], ["N", 0.6588, 0.165, 0.5959], ["N", 0.8263, 0.4991, 0.5933], ["N", 0.9995, 0.8345, 0.5942], ["N", 0.9919, 0.3301, 0.5927], ["Ga", 0.1646, 0.6665, 0.5526], ["Ga", 0.3332, 0.0003, 0.5525], ["Ga", 0.1662, 0.1672, 0.5522], ["Ga", 0.3328, 0.4991, 0.5517], ["Ga", 0.4998, 0.833, 0.5517], ["Ga", 0.5003, 0.3339, 0.5512], ["Ga", 0.6664, 0.6671, 0.5508], ["Ga", 0.8327, 0.9996, 0.5513], ["Ga", 0.6654, 0.1667, 0.5525], ["Ga", 0.8323, 0.4994, 0.5515], ["Ga", 0.0005, 0.8336, 0.5518], ["Ga", 0.9992, 0.333, 0.5513], ["N", 0.0, 0.5, 0.5379], ["N", 0.1667, 0.8333, 0.5379], ["N", 0.0, 0.0, 0.5379], ["N", 0.1667, 0.3333, 0.5379], ["N", 0.3333, 0.6667, 0.5379], ["N", 0.3333, 0.1667, 0.5379], ["N", 0.5, 0.5, 0.5379], ["N", 0.6667, 0.8333, 0.5379], ["N", 0.5, 0.0, 0.5379], ["N", 0.6667, 0.3333, 0.5379], ["N", 0.8333, 0.6667, 0.5379], ["N", 0.8333, 0.1667, 0.5379], ["Ga", 0.0, 0.5, 0.4955], ["Ga", 0.1667, 0.8333, 0.4955], ["Ga", 0.0, 0.0, 0.4955], ["Ga", 0.1667, 0.3333, 0.4955], ["Ga", 0.3333, 0.6667, 0.4955], ["Ga", 0.3333, 0.1667, 0.4955], ["Ga", 0.5, 0.5, 0.4955], ["Ga", 0.6667, 0.8333, 0.4955], ["Ga", 0.5, 0.0, 0.4955], ["Ga", 0.6667, 0.3333, 0.4955], ["Ga", 0.8333, 0.6667, 0.4955], ["Ga", 0.8333, 0.1667, 0.4955], ["N", 0.1667, 0.6667, 0.4817], ["N", 0.3333, 1.0, 0.4817], ["N", 0.1667, 0.1667, 0.4817], ["N", 0.3333, 0.5, 0.4817], ["N", 0.5, 0.8333, 0.4817], ["N", 0.5, 0.3333, 0.4817], ["N", 0.6667, 0.6667, 0.4817], ["N", 0.8333, 1.0, 0.4817], ["N", 0.6667, 0.1667, 0.4817], ["N", 0.8333, 0.5, 0.4817], ["N", 0.0, 0.8333, 0.4817], ["N", 1.0, 0.3333, 0.4817], ["Ga", 0.1667, 0.6667, 0.4392], ["Ga", 0.3333, 1.0, 0.4392], ["Ga", 0.1667, 0.1667, 0.4392], ["Ga", 0.3333, 0.5, 0.4392], ["Ga", 0.5, 0.8333, 0.4392], ["Ga", 0.5, 0.3333, 0.4392], ["Ga", 0.6667, 0.6667, 0.4392], ["Ga", 0.8333, 1.0, 0.4392], ["Ga", 0.6667, 0.1667, 0.4392], ["Ga", 0.8333, 0.5, 0.4392], ["Ga", 0.0, 0.8333, 0.4392], ["Ga", 1.0, 0.3333, 0.4392], ["N", 0.0, 0.5, 0.4254], ["N", 0.1667, 0.8333, 0.4254], ["N", 0.0, 0.0, 0.4254], ["N", 0.1667, 0.3333, 0.4254], ["N", 0.3333, 0.6667, 0.4254], ["N", 0.3333, 0.1667, 0.4254], ["N", 0.5, 0.5, 0.4254], ["N", 0.6667, 0.8333, 0.4254], ["N", 0.5, 0.0, 0.4254], ["N", 0.6667, 0.3333, 0.4254], ["N", 0.8333, 0.6667, 0.4254], ["N", 0.8333, 0.1667, 0.4254], ["Ga", 0.0, 0.5, 0.3829], ["Ga", 0.1667, 0.8333, 0.3829], ["Ga", 0.0, 0.0, 0.3829], ["Ga", 0.1667, 0.3333, 0.3829], ["Ga", 0.3333, 0.6667, 0.3829], ["Ga", 0.3333, 0.1667, 0.3829], ["Ga", 0.5, 0.5, 0.3829], ["Ga", 0.6667, 0.8333, 0.3829], ["Ga", 0.5, 0.0, 0.3829], ["Ga", 0.6667, 0.3333, 0.3829], ["Ga", 0.8333, 0.6667, 0.3829], ["Ga", 0.8333, 0.1667, 0.3829], ["N", 0.1667, 0.6667, 0.3691], ["N", 0.3333, 1.0, 0.3691], ["N", 0.1667, 0.1667, 0.3691], ["N", 0.3333, 0.5, 0.3691], ["N", 0.5, 0.8333, 0.3691], ["N", 0.5, 0.3333, 0.3691], ["N", 0.6667, 0.6667, 0.3691], ["N", 0.8333, 1.0, 0.3691], ["N", 0.6667, 0.1667, 0.3691], ["N", 0.8333, 0.5, 0.3691], ["N", 0.0, 0.8333, 0.3691], ["N", 1.0, 0.3333, 0.3691], ["H", 0.3333, 1.0, 0.347], ["H", 0.1667, 0.1667, 0.347], ["H", 0.3333, 0.5, 0.347], ["H", 0.5, 0.8333, 0.347], ["H", 0.6667, 0.6667, 0.347], ["H", 0.6667, 0.1667, 0.347], ["H", 0.8333, 0.5, 0.347], ["H", 0.0, 0.8333, 0.347], ["H", 1.0, 0.3333, 0.347], ["Ga", 0.0034, 0.4992, 0.0037], ["Ga", 0.1726, 0.8323, 0.9986], ["Ga", 0.0166, 0.0047, 0.9997], ["Ga", 0.1844, 0.3472, 0.9977], ["Ga", 0.3443, 0.6729, 0.0016], ["Ga", 0.3413, 0.1741, 0.0016], ["Ga", 0.521, 0.5023, 0.001], ["Ga", 0.6775, 0.8261, 0.9992], ["Ga", 0.5086, 0.0009, 0.0001], ["Ga", 0.6682, 0.3291, 0.9998], ["Ga", 0.8471, 0.6699, 0.0029], ["Ga", 0.8452, 0.1647, 0.9991], ["N", 0.1741, 0.6684, 0.0144], ["N", 0.3387, 0.0007, 0.0124], ["N", 0.1736, 0.177, 0.0139], ["N", 0.3503, 0.5065, 0.0128], ["N", 0.514, 0.8374, 0.0139], ["N", 0.5076, 0.3324, 0.0162], ["N", 0.68, 0.6681, 0.0162], ["N", 0.8433, 0.9977, 0.0121], ["N", 0.6781, 0.1657, 0.0132], ["N", 0.8337, 0.4959, 0.0149], ["N", 0.0128, 0.8378, 0.0151], ["N", 0.0106, 0.3332, 0.0133], ["Ga", 0.1679, 0.6679, 0.0566], ["Ga", 0.3335, 0.9998, 0.0557], ["Ga", 0.1672, 0.1685, 0.056], ["Ga", 0.3353, 0.5, 0.0558], ["Ga", 0.5027, 0.8344, 0.0562], ["Ga", 0.5011, 0.3335, 0.0572], ["Ga", 0.6678, 0.6669, 0.0572], ["Ga", 0.8344, 0.9992, 0.0554], ["Ga", 0.6684, 0.1669, 0.0558], ["Ga", 0.8318, 0.4989, 0.0569], ["Ga", 0.0019, 0.8344, 0.0567], ["Ga", 0.0015, 0.3322, 0.0561], ["N", 0.0, 0.5, 0.0702], ["N", 0.1667, 0.8333, 0.0702], ["N", 0.0, 0.0, 0.0702], ["N", 0.1667, 0.3333, 0.0702], ["N", 0.3333, 0.6667, 0.0702], ["N", 0.3333, 0.1667, 0.0702], ["N", 0.5, 0.5, 0.0702], ["N", 0.6667, 0.8333, 0.0702], ["N", 0.5, 0.0, 0.0702], ["N", 0.6667, 0.3333, 0.0702], ["N", 0.8333, 0.6667, 0.0702], ["N", 0.8333, 0.1667, 0.0702], ["Ga", 0.0, 0.5, 0.1126], ["Ga", 0.1667, 0.8333, 0.1126], ["Ga", 0.0, 0.0, 0.1126], ["Ga", 0.1667, 0.3333, 0.1126], ["Ga", 0.3333, 0.6667, 0.1126], ["Ga", 0.3333, 0.1667, 0.1126], ["Ga", 0.5, 0.5, 0.1126], ["Ga", 0.6667, 0.8333, 0.1126], ["Ga", 0.5, 0.0, 0.1126], ["Ga", 0.6667, 0.3333, 0.1126], ["Ga", 0.8333, 0.6667, 0.1126], ["Ga", 0.8333, 0.1667, 0.1126], ["N", 0.1667, 0.6667, 0.1265], ["N", 0.3333, 1.0, 0.1265], ["N", 0.1667, 0.1667, 0.1265], ["N", 0.3333, 0.5, 0.1265], ["N", 0.5, 0.8333, 0.1265], ["N", 0.5, 0.3333, 0.1265], ["N", 0.6667, 0.6667, 0.1265], ["N", 0.8333, 1.0, 0.1265], ["N", 0.6667, 0.1667, 0.1265], ["N", 0.8333, 0.5, 0.1265], ["N", 0.0, 0.8333, 0.1265], ["N", 1.0, 0.3333, 0.1265], ["Ga", 0.1667, 0.6667, 0.1689], ["Ga", 0.3333, 1.0, 0.1689], ["Ga", 0.1667, 0.1667, 0.1689], ["Ga", 0.3333, 0.5, 0.1689], ["Ga", 0.5, 0.8333, 0.1689], ["Ga", 0.5, 0.3333, 0.1689], ["Ga", 0.6667, 0.6667, 0.1689], ["Ga", 0.8333, 1.0, 0.1689], ["Ga", 0.6667, 0.1667, 0.1689], ["Ga", 0.8333, 0.5, 0.1689], ["Ga", 0.0, 0.8333, 0.1689], ["Ga", 1.0, 0.3333, 0.1689], ["N", 0.0, 0.5, 0.1827], ["N", 0.1667, 0.8333, 0.1827], ["N", 0.0, 0.0, 0.1827], ["N", 0.1667, 0.3333, 0.1827], ["N", 0.3333, 0.6667, 0.1827], ["N", 0.3333, 0.1667, 0.1827], ["N", 0.5, 0.5, 0.1827], ["N", 0.6667, 0.8333, 0.1827], ["N", 0.5, 0.0, 0.1827], ["N", 0.6667, 0.3333, 0.1827], ["N", 0.8333, 0.6667, 0.1827], ["N", 0.8333, 0.1667, 0.1827], ["Ga", 0.0, 0.5, 0.2252], ["Ga", 0.1667, 0.8333, 0.2252], ["Ga", 0.0, 0.0, 0.2252], ["Ga", 0.1667, 0.3333, 0.2252], ["Ga", 0.3333, 0.6667, 0.2252], ["Ga", 0.3333, 0.1667, 0.2252], ["Ga", 0.5, 0.5, 0.2252], ["Ga", 0.6667, 0.8333, 0.2252], ["Ga", 0.5, 0.0, 0.2252], ["Ga", 0.6667, 0.3333, 0.2252], ["Ga", 0.8333, 0.6667, 0.2252], ["Ga", 0.8333, 0.1667, 0.2252], ["N", 0.1667, 0.6667, 0.239], ["N", 0.3333, 1.0, 0.239], ["N", 0.1667, 0.1667, 0.239], ["N", 0.3333, 0.5, 0.239], ["N", 0.5, 0.8333, 0.239], ["N", 0.5, 0.3333, 0.239], ["N", 0.6667, 0.6667, 0.239], ["N", 0.8333, 1.0, 0.239], ["N", 0.6667, 0.1667, 0.239], ["N", 0.8333, 0.5, 0.239], ["N", 0.0, 0.8333, 0.239], ["N", 1.0, 0.3333, 0.239], ["H", 0.3333, 1.0, 0.2611], ["H", 0.1667, 0.1667, 0.2611], ["H", 0.3333, 0.5, 0.2611], ["H", 0.5, 0.8333, 0.2611], ["H", 0.6667, 0.6667, 0.2611], ["H", 0.6667, 0.1667, 0.2611], ["H", 0.8333, 0.5, 0.2611], ["H", 0.0, 0.8333, 0.2611], ["H", 1.0, 0.3333, 0.2611], ["Be", 0.9864, 0.6234, 0.9502], ["O", 0.6358, 0.1159, 0.6894], ["Be", 0.3026, 0.514, 0.8128], ["Be", 0.6246, 0.7794, 0.9332], ["Be", 0.3299, 0.9619, 0.7281], ["Ga", 0.651, 0.4747, 0.9007], ["O", 0.6841, 0.6986, 0.6931], ["O", 0.8142, 0.9806, 0.8656], ["Be", 0.3154, 0.2226, 0.6753], ["Be", 0.5111, 0.3825, 0.658], ["O", 0.5687, 0.2749, 0.7287], ["O", 0.0895, 0.5439, 0.8685], ["Be", 0.8347, 0.9912, 0.6569], ["Be", 0.0257, 0.8534, 0.9478], ["O", 0.9606, 0.2217, 0.8328], ["O", 0.7481, 0.3899, 0.886], ["O", 0.3275, 0.8169, 0.7964], ["O", 0.3009, 0.7929, 0.8547], ["O", 0.6464, 0.3608, 0.6482], ["Be", 0.7596, 0.0746, 0.9332], ["O", 0.4827, 0.6348, 0.9237], ["Be", 0.137, 0.9845, 0.8962], ["Be", 0.1583, 0.681, 0.7408], ["O", 0.3459, 0.2258, 0.9636], ["Be", 0.6508, 0.8302, 0.6845], ["Be", 0.7057, 0.7771, 0.799], ["O", 0.6188, 0.6534, 0.7793], ["Ga", 0.4862, 0.4044, 0.8447], ["Be", 0.3818, 0.6481, 0.707], ["Be", 0.1499, 0.4903, 0.7211], ["Be", 0.1803, 0.7584, 0.9261], ["Be", 0.8687, 0.0613, 0.7191], ["O", 0.1986, 0.0861, 0.6877], ["Be", 0.1491, 0.9348, 0.7526], ["O", 0.2608, 0.2927, 0.7321], ["O", 0.9507, 0.7444, 0.6984], ["O", 0.8166, 0.3509, 0.7388], ["Be", 0.7201, 0.643, 0.952], ["O", 0.1939, 0.5557, 0.8224], ["Be", 0.3717, 0.2327, 0.899], ["Be", 0.9288, 0.3408, 0.7575], ["Be", 0.5772, 0.1063, 0.823], ["Be", 0.7809, 0.1375, 0.6802], ["O", 0.4727, 0.937, 0.6478], ["Be", 0.2425, 0.979, 0.677], ["O", 0.0403, 0.6309, 0.9182], ["O", 0.7091, 0.5628, 0.7322], ["O", 0.9754, 0.4878, 0.9645], ["Be", 0.097, 0.2335, 0.7488], ["Be", 0.6764, 0.6699, 0.6561], ["Be", 0.8519, 0.2774, 0.8227], ["O", 0.8773, 0.1709, 0.9582], ["O", 0.5635, 0.5454, 0.8738], ["O", 0.1982, 0.416, 0.9568], ["O", 0.5421, 0.5318, 0.6453], ["Be", 0.7114, 0.6408, 0.8513], ["Be", 0.442, 0.9272, 0.8545], ["Be", 0.9287, 0.0788, 0.8448], ["Ga", 0.9769, 0.831, 0.6622], ["O", 0.3304, 0.8138, 0.9159], ["Be", 0.7436, 0.367, 0.8518], ["Be", 0.0005, 0.227, 0.8006], ["O", 0.7034, 0.7458, 0.8309], ["Be", 0.3317, 0.0862, 0.8541], ["O", 0.181, 0.984, 0.8642], ["O", 0.4282, 0.0428, 0.8376], ["Be", 0.8819, 0.7513, 0.8994], ["O", 0.0986, 0.7996, 0.8223], ["Be", 0.2534, 0.8277, 0.8248], ["O", 0.3592, 0.9776, 0.694], ["Be", 0.4081, 0.8442, 0.9451], ["O", 0.0696, 0.3658, 0.7445], ["Be", 0.9605, 0.6078, 0.6998], ["O", 0.6856, 0.8274, 0.6477], ["Be", 0.7972, 0.4992, 0.8135], ["Be", 0.5906, 0.5866, 0.7171], ["Be", 0.3922, 0.7837, 0.8869], ["O", 0.4256, 0.3653, 0.6894], ["O", 0.5059, 0.9908, 0.9593], ["Be", 0.2169, 0.1192, 0.9464], ["O", 0.4948, 0.3356, 0.9172], ["O", 0.586, 0.4966, 0.9642], ["O", 0.3617, 0.7021, 0.9619], ["Ga", 0.4125, 0.2678, 0.7458], ["O", 0.8419, 0.1397, 0.6464], ["O", 0.0642, 0.1627, 0.7822], ["O", 0.9493, 0.3621, 0.9096], ["Be", 0.801, 0.6829, 0.7091], ["O", 0.8225, 0.6779, 0.6457], ["Be", 0.506, 0.335, 0.9519], ["O", 0.0279, 0.8916, 0.7739], ["O", 0.6937, 0.1618, 0.9211], ["Ga", 0.6251, 0.1382, 0.7291], ["O", 0.6971, 0.9272, 0.9189], ["Ga", 0.0105, 0.7228, 0.7867], ["O", 0.4907, 0.778, 0.6895], ["O", 0.5901, 0.0273, 0.7964], ["Be", 0.371, 0.5992, 0.7512], ["O", 0.8198, 0.5846, 0.7868], ["O", 0.3728, 0.2343, 0.6451], ["O", 0.8792, 0.2536, 0.7875], ["Ga", 0.752, 0.0561, 0.7785], ["Be", 0.8304, 0.8599, 0.8491], ["O", 0.2378, 0.118, 0.9133], ["O", 0.6075, 0.2721, 0.962], ["O", 0.3616, 0.629, 0.8767], ["O", 0.9128, 0.2807, 0.6906], ["O", 0.052, 0.5576, 0.7136], ["O", 0.0794, 0.0036, 0.9622], ["O", 0.0965, 0.6238, 0.7733], ["O", 0.7875, 0.9867, 0.69], ["O", 0.2866, 0.65, 0.7341], ["O", 0.1412, 0.7974, 0.9578], ["Be", 0.7906, 0.4191, 0.6617], ["O", 0.3459, 0.5731, 0.7825], ["Be", 0.2362, 0.5006, 0.6617], ["Be", 0.2448, 0.6278, 0.8575], ["O", 0.3984, 0.4551, 0.8196], ["Be", 0.2346, 0.6525, 0.7908], ["Be", 0.3395, 0.4153, 0.7086], ["Be", 0.9789, 0.9931, 0.791], ["Be", 0.0679, 0.9023, 0.8405], ["Be", 0.4485, 0.9363, 0.7789], ["O", 0.3945, 0.2409, 0.8647], ["Be", 0.167, 0.1243, 0.7189], ["Be", 0.6765, 0.5568, 0.7682], ["O", 0.1543, 0.8713, 0.6508], ["Be", 0.6861, 0.9483, 0.8847], ["O", 0.8849, 0.6881, 0.9627], ["O", 0.0166, 0.0989, 0.7271], ["O", 0.4525, 0.5683, 0.727], ["Ga", 0.0103, 0.3574, 0.9462], ["O", 0.7037, 0.2218, 0.8374], ["Be", 0.3516, 0.5776, 0.9445], ["Be", 0.4775, 0.5177, 0.7878], ["O", 0.1838, 0.8316, 0.7378], ["O", 0.7513, 0.6432, 0.9178], ["O", 0.9801, 0.974, 0.83], ["O", 0.8942, 0.4472, 0.8277], ["O", 0.5105, 0.4069, 0.7726], ["Be", 0.7176, 0.4119, 0.7251], ["O", 0.255, 0.4912, 0.6946], ["O", 0.8556, 0.7434, 0.8668], ["Be", 0.789, 0.2981, 0.9055], ["O", 0.7566, 0.0769, 0.7395], ["Be", 0.4666, 0.6003, 0.8906], ["O", 0.6777, 0.4644, 0.8368], ["Be", 0.9045, 0.3938, 0.7092], ["Be", 0.0467, 0.5078, 0.8378], ["Be", 0.9677, 0.3141, 0.6583], ["O", 0.9198, 0.4245, 0.6454], ["Be", 0.0211, 0.5159, 0.8972], ["O", 0.5393, 0.9135, 0.8751], ["Be", 0.4924, 0.0155, 0.6773], ["O", 0.1276, 0.3654, 0.6466], ["O", 0.0176, 0.8642, 0.9136], ["Be", 0.5927, 0.1436, 0.9458], ["O", 0.6903, 0.7718, 0.9618], ["O", 0.8065, 0.9328, 0.7884], ["Be", 0.4278, 0.788, 0.6606], ["O", 0.9657, 0.98, 0.6475], ["O", 0.318, 0.6476, 0.6469], ["O", 0.27, 0.0785, 0.7421], ["O", 0.8157, 0.4682, 0.6939], ["O", 0.4638, 0.9929, 0.7475]]}, "structure_after_r2scan": {"lattice_angstrom": [[9.567, 5.524, 0.0], [-9.567, 5.524, 0.0], [0.0, 0.0, 46.139]], "sites_fractional": [["Ga", 0.9835, 0.4904, 0.6084], ["Ga", 0.1627, 0.838, 0.6103], ["Ga", 0.9917, 0.9985, 0.6075], ["Ga", 0.1548, 0.3328, 0.6085], ["Ga", 0.3224, 0.6601, 0.607], ["Ga", 0.3316, 0.1734, 0.6079], ["Ga", 0.4979, 0.5029, 0.6063], ["Ga", 0.6602, 0.8304, 0.6071], ["Ga", 0.4915, 0.9922, 0.6095], ["Ga", 0.6558, 0.3345, 0.6087], ["Ga", 0.8258, 0.6653, 0.6058], ["Ga", 0.8245, 0.1627, 0.6069], ["N", 0.1546, 0.6649, 0.5962], ["N", 0.3291, 0.0014, 0.5957], ["N", 0.1592, 0.1666, 0.5954], ["N", 0.3256, 0.4955, 0.5941], ["N", 0.492, 0.8279, 0.594], ["N", 0.4952, 0.3357, 0.5923], ["N", 0.6628, 0.669, 0.5922], ["N", 0.8257, 0.9972, 0.5932], ["N", 0.6563, 0.164, 0.5959], ["N", 0.8241, 0.4984, 0.5934], ["N", 0.9971, 0.8339, 0.5943], ["N", 0.9896, 0.3295, 0.5928], ["Ga", 0.1642, 0.6666, 0.5528], ["Ga", 0.3329, 0.0002, 0.5527], ["Ga", 0.1659, 0.1672, 0.5524], ["Ga", 0.3325, 0.499, 0.5518], ["Ga", 0.4995, 0.8329, 0.5519], ["Ga", 0.5001, 0.3339, 0.5512], ["Ga", 0.6663, 0.6672, 0.5509], ["Ga", 0.8325, 0.9996, 0.5515], ["Ga", 0.665, 0.1665, 0.5527], ["Ga", 0.8322, 0.4995, 0.5517], ["Ga", 0.0003, 0.8336, 0.552], ["Ga", 0.999, 0.333, 0.5515], ["N", 0.0, 0.5, 0.5379], ["N", 0.1667, 0.8333, 0.5379], ["N", 0.0, 0.0, 0.5379], ["N", 0.1667, 0.3333, 0.5379], ["N", 0.3333, 0.6667, 0.5379], ["N", 0.3333, 0.1667, 0.5379], ["N", 0.5, 0.5, 0.5379], ["N", 0.6667, 0.8333, 0.5379], ["N", 0.5, 0.0, 0.5379], ["N", 0.6667, 0.3333, 0.5379], ["N", 0.8333, 0.6667, 0.5379], ["N", 0.8333, 0.1667, 0.5379], ["Ga", 0.0, 0.5, 0.4955], ["Ga", 0.1667, 0.8333, 0.4955], ["Ga", 0.0, 0.0, 0.4955], ["Ga", 0.1667, 0.3333, 0.4955], ["Ga", 0.3333, 0.6667, 0.4955], ["Ga", 0.3333, 0.1667, 0.4955], ["Ga", 0.5, 0.5, 0.4955], ["Ga", 0.6667, 0.8333, 0.4955], ["Ga", 0.5, 0.0, 0.4955], ["Ga", 0.6667, 0.3333, 0.4955], ["Ga", 0.8333, 0.6667, 0.4955], ["Ga", 0.8333, 0.1667, 0.4955], ["N", 0.1667, 0.6667, 0.4817], ["N", 0.3333, 1.0, 0.4817], ["N", 0.1667, 0.1667, 0.4817], ["N", 0.3333, 0.5, 0.4817], ["N", 0.5, 0.8333, 0.4817], ["N", 0.5, 0.3333, 0.4817], ["N", 0.6667, 0.6667, 0.4817], ["N", 0.8333, 1.0, 0.4817], ["N", 0.6667, 0.1667, 0.4817], ["N", 0.8333, 0.5, 0.4817], ["N", 0.0, 0.8333, 0.4817], ["N", 1.0, 0.3333, 0.4817], ["Ga", 0.1667, 0.6667, 0.4392], ["Ga", 0.3333, 1.0, 0.4392], ["Ga", 0.1667, 0.1667, 0.4392], ["Ga", 0.3333, 0.5, 0.4392], ["Ga", 0.5, 0.8333, 0.4392], ["Ga", 0.5, 0.3333, 0.4392], ["Ga", 0.6667, 0.6667, 0.4392], ["Ga", 0.8333, 1.0, 0.4392], ["Ga", 0.6667, 0.1667, 0.4392], ["Ga", 0.8333, 0.5, 0.4392], ["Ga", 0.0, 0.8333, 0.4392], ["Ga", 1.0, 0.3333, 0.4392], ["N", 0.0, 0.5, 0.4254], ["N", 0.1667, 0.8333, 0.4254], ["N", 0.0, 0.0, 0.4254], ["N", 0.1667, 0.3333, 0.4254], ["N", 0.3333, 0.6667, 0.4254], ["N", 0.3333, 0.1667, 0.4254], ["N", 0.5, 0.5, 0.4254], ["N", 0.6667, 0.8333, 0.4254], ["N", 0.5, 0.0, 0.4254], ["N", 0.6667, 0.3333, 0.4254], ["N", 0.8333, 0.6667, 0.4254], ["N", 0.8333, 0.1667, 0.4254], ["Ga", 0.0, 0.5, 0.3829], ["Ga", 0.1667, 0.8333, 0.3829], ["Ga", 0.0, 0.0, 0.3829], ["Ga", 0.1667, 0.3333, 0.3829], ["Ga", 0.3333, 0.6667, 0.3829], ["Ga", 0.3333, 0.1667, 0.3829], ["Ga", 0.5, 0.5, 0.3829], ["Ga", 0.6667, 0.8333, 0.3829], ["Ga", 0.5, 0.0, 0.3829], ["Ga", 0.6667, 0.3333, 0.3829], ["Ga", 0.8333, 0.6667, 0.3829], ["Ga", 0.8333, 0.1667, 0.3829], ["N", 0.1667, 0.6667, 0.3691], ["N", 0.3333, 1.0, 0.3691], ["N", 0.1667, 0.1667, 0.3691], ["N", 0.3333, 0.5, 0.3691], ["N", 0.5, 0.8333, 0.3691], ["N", 0.5, 0.3333, 0.3691], ["N", 0.6667, 0.6667, 0.3691], ["N", 0.8333, 1.0, 0.3691], ["N", 0.6667, 0.1667, 0.3691], ["N", 0.8333, 0.5, 0.3691], ["N", 0.0, 0.8333, 0.3691], ["N", 1.0, 0.3333, 0.3691], ["H", 0.3333, 1.0, 0.347], ["H", 0.1667, 0.1667, 0.347], ["H", 0.3333, 0.5, 0.347], ["H", 0.5, 0.8333, 0.347], ["H", 0.6667, 0.6667, 0.347], ["H", 0.6667, 0.1667, 0.347], ["H", 0.8333, 0.5, 0.347], ["H", 0.0, 0.8333, 0.347], ["H", 1.0, 0.3333, 0.347], ["Ga", 0.0014, 0.4991, 0.0035], ["Ga", 0.1711, 0.8326, 0.9985], ["Ga", 0.0147, 0.0046, 0.9997], ["Ga", 0.1827, 0.3471, 0.9975], ["Ga", 0.3426, 0.6732, 0.0015], ["Ga", 0.3394, 0.1741, 0.0015], ["Ga", 0.5195, 0.5022, 0.0009], ["Ga", 0.6755, 0.8256, 0.9991], ["Ga", 0.5073, 0.0009, 1.0], ["Ga", 0.6664, 0.329, 0.9996], ["Ga", 0.8453, 0.6696, 0.0028], ["Ga", 0.8431, 0.1643, 0.999], ["N", 0.1723, 0.6682, 0.0143], ["N", 0.3377, 0.0011, 0.0124], ["N", 0.1722, 0.177, 0.0139], ["N", 0.3488, 0.5067, 0.0127], ["N", 0.5126, 0.8374, 0.0139], ["N", 0.5061, 0.3324, 0.0162], ["N", 0.6787, 0.668, 0.0161], ["N", 0.8415, 0.9974, 0.0122], ["N", 0.6767, 0.1658, 0.0132], ["N", 0.8322, 0.4959, 0.015], ["N", 0.0114, 0.8379, 0.015], ["N", 0.0091, 0.3332, 0.0132], ["Ga", 0.1676, 0.668, 0.0565], ["Ga", 0.3334, 0.9998, 0.0556], ["Ga", 0.167, 0.1686, 0.056], ["Ga", 0.3352, 0.5, 0.0557], ["Ga", 0.5026, 0.8344, 0.0561], ["Ga", 0.501, 0.3335, 0.0571], ["Ga", 0.6677, 0.6669, 0.0571], ["Ga", 0.8342, 0.9991, 0.0553], ["Ga", 0.6682, 0.1669, 0.0557], ["Ga", 0.8316, 0.4989, 0.0568], ["Ga", 0.0018, 0.8343, 0.0566], ["Ga", 0.0014, 0.3323, 0.0559], ["N", 0.0, 0.5, 0.0702], ["N", 0.1667, 0.8333, 0.0702], ["N", 0.0, 0.0, 0.0702], ["N", 0.1667, 0.3333, 0.0702], ["N", 0.3333, 0.6667, 0.0702], ["N", 0.3333, 0.1667, 0.0702], ["N", 0.5, 0.5, 0.0702], ["N", 0.6667, 0.8333, 0.0702], ["N", 0.5, 0.0, 0.0702], ["N", 0.6667, 0.3333, 0.0702], ["N", 0.8333, 0.6667, 0.0702], ["N", 0.8333, 0.1667, 0.0702], ["Ga", 0.0, 0.5, 0.1126], ["Ga", 0.1667, 0.8333, 0.1126], ["Ga", 0.0, 0.0, 0.1126], ["Ga", 0.1667, 0.3333, 0.1126], ["Ga", 0.3333, 0.6667, 0.1126], ["Ga", 0.3333, 0.1667, 0.1126], ["Ga", 0.5, 0.5, 0.1126], ["Ga", 0.6667, 0.8333, 0.1126], ["Ga", 0.5, 0.0, 0.1126], ["Ga", 0.6667, 0.3333, 0.1126], ["Ga", 0.8333, 0.6667, 0.1126], ["Ga", 0.8333, 0.1667, 0.1126], ["N", 0.1667, 0.6667, 0.1265], ["N", 0.3333, 1.0, 0.1265], ["N", 0.1667, 0.1667, 0.1265], ["N", 0.3333, 0.5, 0.1265], ["N", 0.5, 0.8333, 0.1265], ["N", 0.5, 0.3333, 0.1265], ["N", 0.6667, 0.6667, 0.1265], ["N", 0.8333, 1.0, 0.1265], ["N", 0.6667, 0.1667, 0.1265], ["N", 0.8333, 0.5, 0.1265], ["N", 0.0, 0.8333, 0.1265], ["N", 1.0, 0.3333, 0.1265], ["Ga", 0.1667, 0.6667, 0.1689], ["Ga", 0.3333, 1.0, 0.1689], ["Ga", 0.1667, 0.1667, 0.1689], ["Ga", 0.3333, 0.5, 0.1689], ["Ga", 0.5, 0.8333, 0.1689], ["Ga", 0.5, 0.3333, 0.1689], ["Ga", 0.6667, 0.6667, 0.1689], ["Ga", 0.8333, 1.0, 0.1689], ["Ga", 0.6667, 0.1667, 0.1689], ["Ga", 0.8333, 0.5, 0.1689], ["Ga", 0.0, 0.8333, 0.1689], ["Ga", 1.0, 0.3333, 0.1689], ["N", 0.0, 0.5, 0.1827], ["N", 0.1667, 0.8333, 0.1827], ["N", 0.0, 0.0, 0.1827], ["N", 0.1667, 0.3333, 0.1827], ["N", 0.3333, 0.6667, 0.1827], ["N", 0.3333, 0.1667, 0.1827], ["N", 0.5, 0.5, 0.1827], ["N", 0.6667, 0.8333, 0.1827], ["N", 0.5, 0.0, 0.1827], ["N", 0.6667, 0.3333, 0.1827], ["N", 0.8333, 0.6667, 0.1827], ["N", 0.8333, 0.1667, 0.1827], ["Ga", 0.0, 0.5, 0.2252], ["Ga", 0.1667, 0.8333, 0.2252], ["Ga", 0.0, 0.0, 0.2252], ["Ga", 0.1667, 0.3333, 0.2252], ["Ga", 0.3333, 0.6667, 0.2252], ["Ga", 0.3333, 0.1667, 0.2252], ["Ga", 0.5, 0.5, 0.2252], ["Ga", 0.6667, 0.8333, 0.2252], ["Ga", 0.5, 0.0, 0.2252], ["Ga", 0.6667, 0.3333, 0.2252], ["Ga", 0.8333, 0.6667, 0.2252], ["Ga", 0.8333, 0.1667, 0.2252], ["N", 0.1667, 0.6667, 0.239], ["N", 0.3333, 1.0, 0.239], ["N", 0.1667, 0.1667, 0.239], ["N", 0.3333, 0.5, 0.239], ["N", 0.5, 0.8333, 0.239], ["N", 0.5, 0.3333, 0.239], ["N", 0.6667, 0.6667, 0.239], ["N", 0.8333, 1.0, 0.239], ["N", 0.6667, 0.1667, 0.239], ["N", 0.8333, 0.5, 0.239], ["N", 0.0, 0.8333, 0.239], ["N", 1.0, 0.3333, 0.239], ["H", 0.3333, 1.0, 0.2611], ["H", 0.1667, 0.1667, 0.2611], ["H", 0.3333, 0.5, 0.2611], ["H", 0.5, 0.8333, 0.2611], ["H", 0.6667, 0.6667, 0.2611], ["H", 0.6667, 0.1667, 0.2611], ["H", 0.8333, 0.5, 0.2611], ["H", 0.0, 0.8333, 0.2611], ["H", 1.0, 0.3333, 0.2611], ["Be", 0.9786, 0.62, 0.95], ["O", 0.6294, 0.1146, 0.6896], ["Be", 0.2941, 0.5122, 0.813], ["Be", 0.6188, 0.7774, 0.9332], ["Be", 0.3232, 0.9613, 0.7285], ["Ga", 0.6446, 0.4744, 0.9007], ["O", 0.6762, 0.6958, 0.6931], ["O", 0.8049, 0.9767, 0.8656], ["Be", 0.3095, 0.2216, 0.6753], ["Be", 0.5057, 0.3809, 0.6579], ["O", 0.5588, 0.2721, 0.7285], ["O", 0.081, 0.5422, 0.8687], ["Be", 0.8279, 0.9894, 0.6571], ["Be", 0.0232, 0.8549, 0.9477], ["O", 0.9511, 0.2186, 0.8331], ["O", 0.744, 0.3912, 0.8861], ["O", 0.3183, 0.8148, 0.7966], ["O", 0.2915, 0.7911, 0.855], ["O", 0.6429, 0.3609, 0.648], ["Be", 0.7528, 0.073, 0.9329], ["O", 0.4768, 0.6335, 0.9236], ["Be", 0.1308, 0.9848, 0.8961], ["Be", 0.1516, 0.68, 0.7413], ["O", 0.342, 0.2259, 0.9636], ["Be", 0.6433, 0.8279, 0.6846], ["Be", 0.6968, 0.7739, 0.7989], ["O", 0.6094, 0.6504, 0.7792], ["Ga", 0.4793, 0.4036, 0.8447], ["Be", 0.3734, 0.6463, 0.7073], ["Be", 0.1402, 0.4865, 0.7216], ["Be", 0.1762, 0.7582, 0.9265], ["Be", 0.86, 0.0573, 0.7196], ["O", 0.1914, 0.0854, 0.6877], ["Be", 0.1409, 0.9326, 0.7527], ["O", 0.2532, 0.2912, 0.7323], ["O", 0.9431, 0.7421, 0.6988], ["O", 0.8063, 0.3467, 0.7388], ["Be", 0.717, 0.642, 0.9518], ["O", 0.1867, 0.5557, 0.8228], ["Be", 0.3665, 0.2322, 0.8991], ["Be", 0.9175, 0.3348, 0.7577], ["Be", 0.5694, 0.1056, 0.8235], ["Be", 0.7744, 0.1361, 0.6804], ["O", 0.4663, 0.9351, 0.648], ["Be", 0.2367, 0.9789, 0.6772], ["O", 0.0361, 0.6307, 0.9185], ["O", 0.6997, 0.5591, 0.7322], ["O", 0.9694, 0.4855, 0.9644], ["Be", 0.0877, 0.2309, 0.7492], ["Be", 0.6709, 0.6687, 0.656], ["Be", 0.8432, 0.2752, 0.8228], ["O", 0.8708, 0.1693, 0.958], ["O", 0.5566, 0.5441, 0.874], ["O", 0.1942, 0.4168, 0.9565], ["O", 0.5375, 0.5302, 0.6452], ["Be", 0.705, 0.639, 0.8513], ["Be", 0.4322, 0.9259, 0.8546], ["Be", 0.9204, 0.0755, 0.8449], ["Ga", 0.9719, 0.8303, 0.6627], ["O", 0.3259, 0.8136, 0.916], ["Be", 0.7366, 0.367, 0.852], ["Be", 0.9905, 0.2239, 0.8009], ["O", 0.6948, 0.742, 0.8309], ["Be", 0.3233, 0.0861, 0.854], ["O", 0.1726, 0.9832, 0.8641], ["O", 0.4208, 0.0431, 0.838], ["Be", 0.8768, 0.7504, 0.8993], ["O", 0.0878, 0.7942, 0.8227], ["Be", 0.2413, 0.8207, 0.825], ["O", 0.3531, 0.9778, 0.6942], ["Be", 0.4052, 0.8437, 0.9451], ["O", 0.0591, 0.3616, 0.7448], ["Be", 0.9537, 0.606, 0.7001], ["O", 0.6791, 0.8253, 0.6477], ["Be", 0.79, 0.4984, 0.8135], ["Be", 0.5821, 0.5844, 0.7171], ["Be", 0.3858, 0.7824, 0.8869], ["O", 0.4182, 0.3655, 0.6892], ["O", 0.5038, 0.9901, 0.9592], ["Be", 0.2127, 0.12, 0.9463], ["O", 0.4902, 0.334, 0.9173], ["O", 0.5839, 0.4955, 0.9642], ["O", 0.3577, 0.7016, 0.9619], ["Ga", 0.4041, 0.2652, 0.7462], ["O", 0.8355, 0.1377, 0.6466], ["O", 0.0552, 0.1606, 0.7825], ["O", 0.9439, 0.3614, 0.9097], ["Be", 0.7921, 0.6783, 0.709], ["O", 0.8181, 0.6779, 0.6459], ["Be", 0.5021, 0.3341, 0.9518], ["O", 0.0204, 0.8896, 0.7739], ["O", 0.688, 0.1611, 0.9207], ["Ga", 0.6182, 0.1368, 0.7294], ["O", 0.6889, 0.9249, 0.9188], ["Ga", 0.0022, 0.7204, 0.7866], ["O", 0.4831, 0.776, 0.6897], ["O", 0.5808, 0.0239, 0.7972], ["Be", 0.3652, 0.5999, 0.7515], ["O", 0.811, 0.5824, 0.7866], ["O", 0.3692, 0.2309, 0.6453], ["O", 0.8683, 0.249, 0.7878], ["Ga", 0.7412, 0.0514, 0.7788], ["Be", 0.8221, 0.8571, 0.8489], ["O", 0.2332, 0.1171, 0.9133], ["O", 0.6026, 0.2702, 0.9621], ["O", 0.3546, 0.6276, 0.8768], ["O", 0.9057, 0.2794, 0.6906], ["O", 0.0435, 0.5542, 0.7138], ["O", 0.0751, 0.0046, 0.962], ["O", 0.0882, 0.6212, 0.7734], ["O", 0.7801, 0.9846, 0.6902], ["O", 0.279, 0.6485, 0.7343], ["O", 0.1392, 0.8005, 0.9579], ["Be", 0.7865, 0.4192, 0.6617], ["O", 0.3351, 0.5705, 0.7825], ["Be", 0.2301, 0.498, 0.6621], ["Be", 0.2368, 0.6259, 0.8578], ["O", 0.3915, 0.4551, 0.8197], ["Be", 0.2268, 0.6502, 0.7908], ["Be", 0.3311, 0.4133, 0.7088], ["Be", 0.9702, 0.9904, 0.7908], ["Be", 0.0582, 0.8982, 0.8407], ["Be", 0.4403, 0.9348, 0.7794], ["O", 0.3867, 0.2402, 0.865], ["Be", 0.159, 0.1235, 0.7189], ["Be", 0.6682, 0.5541, 0.7683], ["O", 0.1492, 0.8713, 0.651], ["Be", 0.6773, 0.946, 0.8846], ["O", 0.8811, 0.6868, 0.9626], ["O", 0.0087, 0.0965, 0.7273], ["O", 0.4445, 0.5668, 0.7272], ["Ga", 0.0051, 0.3555, 0.946], ["O", 0.696, 0.2218, 0.8377], ["Be", 0.3448, 0.5753, 0.9446], ["Be", 0.4702, 0.5138, 0.7882], ["O", 0.1765, 0.8298, 0.7378], ["O", 0.7467, 0.6425, 0.9178], ["O", 0.9704, 0.9703, 0.83], ["O", 0.8871, 0.4462, 0.8275], ["O", 0.5031, 0.4026, 0.7733], ["Be", 0.7072, 0.4084, 0.7251], ["O", 0.2463, 0.4891, 0.695], ["O", 0.8495, 0.742, 0.8667], ["Be", 0.7837, 0.2978, 0.9052], ["O", 0.7489, 0.0743, 0.7398], ["Be", 0.4596, 0.5983, 0.8906], ["O", 0.6715, 0.4645, 0.837], ["Be", 0.8956, 0.3909, 0.7093], ["Be", 0.0388, 0.5078, 0.838], ["Be", 0.9624, 0.313, 0.6586], ["O", 0.9175, 0.4262, 0.6457], ["Be", 0.0146, 0.5151, 0.8975], ["O", 0.531, 0.9117, 0.8747], ["Be", 0.4859, 0.0144, 0.6775], ["O", 0.1224, 0.3626, 0.6468], ["O", 0.0116, 0.8646, 0.9136], ["Be", 0.588, 0.1427, 0.9457], ["O", 0.6861, 0.7704, 0.9617], ["O", 0.7975, 0.9288, 0.7882], ["Be", 0.4211, 0.7861, 0.6607], ["O", 0.9584, 0.9774, 0.6476], ["O", 0.3123, 0.6451, 0.647], ["O", 0.2621, 0.0764, 0.7423], ["O", 0.8086, 0.467, 0.694], ["O", 0.4569, 0.992, 0.7479]]}, "definitions": "The barrier for holes is the channel's valence edge less the insulator's, and that for electrons is the insulator's conduction edge less the channel's. By our own rule, the glass's valence edge passes over one filled level for every 20 anions, which in oxides usually puts it 0.2 to 0.7 eV under the highest, and with nitrogen can put it further. Its conduction edge passes over up to as many empty levels that are spread over fewer than ten atoms.", "run_times": ["r²SCAN and HSE06 on the channel's crystal (4 atoms): 11 s on 16 vCPUs (Intel Xeon).", "melt, quench and vibrations of the glass with PET-MAD, 6 runs (156 atoms): 3,368 to 5,011 s each on 4 vCPUs (AMD EPYC).", "r²SCAN relaxation of the glass in the DFT code, 6 runs (156 atoms): 132 to 543 s each on 16 vCPUs (AMD EPYC, Intel Xeon).", "levels of the glass in the DFT code, once with HSE06 and twice with dielectric-dependent PBE0, 6 runs (156 atoms): 239 to 537 s each on 16 vCPUs (AMD EPYC, Intel Xeon).", "melt and quench of the insulator on the channel with PET-MAD, 10 runs (333 atoms): 905 to 2,586 s each on 16 vCPUs (AMD EPYC, Intel Xeon).", "r²SCAN relaxation of the stack in the DFT code, 10 runs (423 atoms): 280 to 641 s each on 16 vCPUs (AMD EPYC, Intel Xeon)."]}